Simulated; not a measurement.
{"formula": "TaCoRuIn", "space_group": "F-43m", "property": "Mössbauer parameters", "of": {"nucleus": "99Ru"}, "method": {"name": "r²SCAN", "program": "dft", "known_error": "In our tests its isomer shifts missed 11 measured ones by 0.06 mm/s on average, of a range of 1.9."}, "notes": ["The parameters are for atoms at rest. Velocities are for the γ ray of 89.4 keV. The coupling is eQVzz, for the excited level's tabulated quadrupole moment Q of +231 mb (Stone, IAEA, INDC(NDS)-0833, 2021).", "The hyperfine field rests on the calculated magnetic order, leaves out its orbital and dipolar parts, which can be as large, and isn't given as a value. In our tests on two oxides, with parallel spins, it was 0.9 and 2.9 times the measured one.", "The isomer shift is against Ru metal, from the density at the nucleus by a straight line that is fitted to the measured shifts of 11 sites. Four of those are complex ions, which we calculated in salts of our own choice. We haven't compared this nucleus's calculated couplings with measured ones.", "Spin–orbit coupling is left out, which can move the gradients at and beside Ta and In. In our tests it moved some heavy elements' by next to nothing, and Bi's in Bi₂Se₃ by over half.", "The gradients are those of the magnetic state, whose order, uneven filling of the orbitals or slight distortion can give a site a gradient or an asymmetry that the structure's symmetry forbids.", "The remaining notes are on the crystal's structure and ground state.", "r²SCAN puts the magnetic metals Cr, Fe and Co too low in energy beside many of their compounds, so one that has been made can seem unstable, most of all where that element is among its competing phases.", "r²SCAN can give a metal moments that are too large, or that the real one lacks, and can choose the wrong order."], "caution": "Some of these results are doubtful; see the notes after them.", "structure": {"cell": {"a": 6.257}, "sites": [["Ta", "4a", 0, 0, 0], ["Co", "4c", 0.25, 0.25, 0.25], ["Ru", "4d", 0.75, 0.75, 0.75], ["In", "4b", 0.5, 0.5, 0.5]], "relaxed_in": "r²SCAN", "starting_structure": "a calculated one from the Open Quantum Materials Database"}, "values": {"sites": {"Ru": {"isomer_shift_mm_per_s": -0.22, "quadrupole_coupling_mm_per_s": -0.04, "Vzz_1e21_V_per_m2": -0.53, "asymmetry": 0, "Vzz_axis": "along ⟨100⟩", "contact_hyperfine_field_T": null}}}, "ground_state": {"method": "r²SCAN", "program": "dft", "energy_above_hull_meV_per_atom": 58, "magnetic_order": "antiferromagnetic"}, "notes_on_the_results": {"notes": ["At Ru, a coarser mesh of k-points changes the quadrupole coupling by 0.01 mm/s.", "At Ru the calculation gives a contact hyperfine field of size 1.7 T.", "By Löwdin's projections, Ru's d orbitals hold 7.51 electrons, and dxy + dx²−y² − (dxz + dyz)/2 − dz² is −0.01, with z along the axis of Vzz. These counts move charge from anions to cations, so they compare only between sites with like neighbours, and to about 0.03 electron. A positive imbalance makes Vzz more positive, but uneven p orbitals, which aren't counted, often outweigh it.", "The structure's symmetry would allow no gradient at Ru, but the magnetic order, or a distortion too slight to be shown, breaks that symmetry."]}, "run_times": {"this_property": ["r²SCAN single point with electric field gradients, 2 runs (8 atoms, spin-polarised): 40 s (3,042 k-points) and 59 s (1,400 k-points) on 16 vCPUs.", "r²SCAN single point (8 atoms, 720 k-points, spin-polarised): 1.9 min on 4 vCPUs (Intel Xeon).", "Together these used 34 vCPU-minutes."]}}